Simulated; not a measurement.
{"material": "Hg₀.₁₂₅Zn₀.₆₈₇₅Cd₀.₁₈₇₅S/Ge on Ge(110)", "family": "junctions between semiconductors of different families", "design": {"substrate": "Ge", "face": "110", "first": "Hg0.125Zn0.6875Cd0.1875S", "second": "Ge"}, "junction": "Hg₀.₁₂₅Zn₀.₆₈₇₅Cd₀.₁₈₇₅S/Ge on Ge(110)", "substrate": "Ge", "face": "110", "method": "VASP. Each layer is strained to the substrate's lattice and relaxed in r²SCAN+rVV10. Its band edges are HSE06's, plus the shift that spin–orbit coupling gives the valence edge in r²SCAN. A superlattice of the two, relaxed in r²SCAN, lines them up. An alloy's conduction edge is the centre of its lowest unfolded valley. Its valence edge comes from the centre of its cell's three top levels, split again by the standard three-band formula, with its parents' calculated splitting under this strain and the cell's own strength of spin–orbit coupling.", "check_against_measurements": {"summary": "Against 14 measured junctions between families, the barrier for holes missed by 0.38 eV on average and by up to 0.75. Ten have germanium or its tin alloy as one side, six of them from one laboratory, and all ten steps came out too large in size. Only two join a III–V to a II–VI, and both came out about 0.2 eV too small. The other two, with silicon and copper chloride, came out 0.6 eV too small, and silicon-rich layers were left out of these rules after that was seen. Ten were measured on (001), where the offset depends on the interface's make-up, and all were calculated on (110). Barriers for electrons missed by 0.34 on average, their changes were no better than predicting none, and the gaps weren't scored.", "properties": {"barrier for holes": {"bar": "missed, with values 0.38 eV off on average against a bar of 0.34, though its error in a change is 0.17 where predicting no change has 0.49", "least_change_taken_as_resolved": "0.65 eV"}}, "failed": {"barrier for electrons": "an error in a change of 0.34 eV, against a bar of 0.17 and 0.33 for predicting no change"}}, "limits": "The atoms are at rest and the interfaces abrupt. Each layer is taken as coherent and uniform, whether or not it could be grown so. This method's gaps are mostly too small, by up to about 0.3 eV in cubic III–V compounds, 0.5 in cubic II–VI ones and 0.9 in ZnO, so it can close a narrow gap that is really open. Real interfaces between families mix and dope each other, which is left out. Against the centre of the top levels in cells of 256 atoms, in r²SCAN without spin–orbit coupling, an alloy's valence edge was mostly within 0.04 eV, but up to 0.12 too low in alloys of very unlike anions, whose highest, partly localised level lay up to 0.18 above it. The small cell also mixes the valleys, so the conduction edge can lie 0.3 eV above the cell's lowest level, and is then uncertain by about 0.1.", "definition": "A barrier is the step in energy that a carrier meets in passing from the first layer into the second, as the mean of the superlattice's two interfaces. For electrons it is the second layer's conduction edge less the first's, and for holes the first layer's valence edge less the second's.", "barriers_eV": {"HSE06": {"electrons": 0.357, "holes": -1.828}, "HSE06 with spin–orbit coupling": {"electrons": 0.357, "holes": -1.921}}, "alignment_as_calculated": "of type II, with electrons in the first layer and holes in the second, whose edges lie 0.36 eV apart (within the method's error of touching), though its smaller barrier is near enough to zero for the method's error to change the type", "first_layer": {"material": "Hg0.125Zn0.6875Cd0.1875S", "cell": "one special quasirandom structure of 32 atoms", "unstrained_a_by_Vegards_law_A": 5.531, "mean_strain_in_plane_percent": 2.15, "strain_along_growth_axis_percent": -1.8, "mean_tensile_stress_in_plane_GPa": 2.9, "mean_bond_lengths_A": {"Cd–S": 2.534, "Hg–S": 2.551, "Zn–S": 2.364}, "band_gap_eV": {"HSE06": 2.283, "HSE06 with spin–orbit coupling": 2.281}, "HSE06_valleys_above_conduction_edge_eV": {"Γ": [0.0], "L": [1.46, 1.46, 1.68, 1.67], "X": [1.9, 1.91, 1.8], "Δ": [2.02, 2.02, 1.89]}, "splitting_of_top_two_valence_bands_from_its_parents_under_this_strain_eV": 0.169, "small_cells_own_highest_level_above_the_valence_edge_eV": 0.004, "structure_before_relaxing": {"cell_A": [[7.99, 0.0, 0.0], [0.0, 11.3, 0.0], [0.0, 0.0, 7.723]], "symbols": ["Zn", "S", "Hg", "S", "Zn", "S", "Zn", "S", "Zn", "S", "Zn", "S", "Zn", "S", "Zn", "S", "Zn", "S", "Cd", "S", "Hg", "S", "Zn", "S", "Zn", "S", "Cd", "S", "Cd", "S", "Zn", "S"], "positions_A": [[0.0, 0.0, 0.965], [0.0, 1.412, 2.896], [1.998, 2.825, 2.896], [1.998, 4.238, 0.965], [0.0, 0.0, 4.827], [0.0, 1.412, 6.757], [1.998, 2.825, 6.757], [1.998, 4.238, 4.827], [0.0, 5.65, 0.965], [0.0, 7.062, 2.896], [1.998, 8.475, 2.896], [1.998, 9.888, 0.965], [0.0, 5.65, 4.827], [0.0, 7.062, 6.757], [1.998, 8.475, 6.757], [1.998, 9.888, 4.827], [3.995, 0.0, 0.965], [3.995, 1.412, 2.896], [5.993, 2.825, 2.896], [5.993, 4.238, 0.965], [3.995, 0.0, 4.827], [3.995, 1.412, 6.757], [5.993, 2.825, 6.757], [5.993, 4.238, 4.827], [3.995, 5.65, 0.965], [3.995, 7.062, 2.896], [5.993, 8.475, 2.896], [5.993, 9.888, 0.965], [3.995, 5.65, 4.827], [3.995, 7.062, 6.757], [5.993, 8.475, 6.757], [5.993, 9.888, 4.827]]}, "structure_after_relaxing": {"cell_A": [[7.99, 0.0, 0.0], [0.0, 11.3, 0.0], [0.0, 0.0, 7.681]], "symbols": ["Zn", "S", "Hg", "S", "Zn", "S", "Zn", "S", "Zn", "S", "Zn", "S", "Zn", "S", "Zn", "S", "Zn", "S", "Cd", "S", "Hg", "S", "Zn", "S", "Zn", "S", "Cd", "S", "Cd", "S", "Zn", "S"], "positions_A": [[0.02, -0.056, 0.902], [-0.01, 1.173, 2.887], [1.947, 2.81, 2.825], [1.996, 4.383, 0.82], [0.025, -0.05, 4.882], [0.015, 1.434, 6.747], [1.964, 2.808, 6.758], [1.88, 4.246, 4.925], [0.016, 5.666, 0.916], [0.111, 6.956, 2.879], [1.951, 8.453, 2.83], [1.985, 9.9, 0.936], [0.021, 5.674, 4.87], [-0.003, 7.113, 6.745], [1.964, 8.456, 6.755], [1.861, 9.758, 4.807], [3.97, -0.046, 0.886], [4.004, 1.311, 2.766], [6.041, 2.802, 2.835], [5.995, 4.399, 0.861], [3.962, -0.095, 4.887], [3.99, 1.573, 6.837], [6.031, 2.833, 6.767], [6.122, 4.259, 4.903], [3.976, 5.701, 0.894], [3.874, 7.09, 2.776], [6.028, 8.436, 2.828], [5.994, 10.005, 0.84], [3.992, 5.637, 4.846], [4.003, 7.242, 6.808], [6.03, 8.467, 6.764], [6.13, 9.861, 4.913]]}}, "second_layer": {"material": "Ge", "cell": "four atoms", "unstrained_a_by_Vegards_law_A": 5.65, "mean_strain_in_plane_percent": 0.0, "strain_along_growth_axis_percent": -0.0, "mean_tensile_stress_in_plane_GPa": -0.1, "mean_bond_lengths_A": {"Ge–Ge": 2.447}, "band_gap_eV": {"HSE06": 0.812, "HSE06 with spin–orbit coupling": 0.716}, "HSE06_valleys_above_conduction_edge_eV": {"L": [-0.0, -0.0, 0.0, 0.0], "Γ": [0.09], "Δ": [0.24, 0.24, 0.24], "X": [0.44, 0.44, 0.44]}, "r2SCAN_splitting_of_top_two_valence_bands_eV": 0.0, "structure_before_relaxing": {"cell_A": [[3.995, 0.0, 0.0], [0.0, 5.65, 0.0], [0.0, 0.0, 3.995]], "symbols": ["Ge", "Ge", "Ge", "Ge"], "positions_A": [[0.0, 0.0, 0.999], [0.0, 1.412, 2.996], [1.998, 2.825, 2.996], [1.998, 4.238, 0.999]]}, "structure_after_relaxing": {"cell_A": [[3.995, 0.0, 0.0], [0.0, 5.65, 0.0], [0.0, 0.0, 3.995]], "symbols": ["Ge", "Ge", "Ge", "Ge"], "positions_A": [[0.0, 0.0, 0.999], [0.0, 1.412, 2.996], [1.998, 2.825, 2.996], [1.998, 4.238, 0.999]]}}, "superlattice_before_relaxing": {"cell_A": [[7.99, 0.0, 0.0], [0.0, 11.3, 0.0], [0.0, 0.0, 31.343]], "symbols": ["Zn", "S", "Hg", "S", "Zn", "S", "Zn", "S", "Zn", "S", "Zn", "S", "Zn", "S", "Zn", "S", "Zn", "S", "Cd", "S", "Hg", "S", "Zn", "S", "Zn", "S", "Cd", "S", "Cd", "S", "Zn", "S", "Zn", "S", "Hg", "S", "Zn", "S", "Zn", "S", "Zn", "S", "Zn", "S", "Zn", "S", "Zn", "S", "Zn", "S", "Cd", "S", "Hg", "S", "Zn", "S", "Zn", "S", "Cd", "S", "Cd", "S", "Zn", "S", "Ge", "Ge", "Ge", "Ge", "Ge", "Ge", "Ge", "Ge", "Ge", "Ge", "Ge", "Ge", "Ge", "Ge", "Ge", "Ge", "Ge", "Ge", "Ge", "Ge", "Ge", "Ge", "Ge", "Ge", "Ge", "Ge", "Ge", "Ge", "Ge", "Ge", "Ge", "Ge", "Ge", "Ge", "Ge", "Ge", "Ge", "Ge", "Ge", "Ge", "Ge", "Ge", "Ge", "Ge", "Ge", "Ge", "Ge", "Ge", "Ge", "Ge", "Ge", "Ge", "Ge", "Ge", "Ge", "Ge", "Ge", "Ge", "Ge", "Ge", "Ge", "Ge", "Ge", "Ge"], "positions_A": [[0.02, 11.244, 0.902], [7.98, 1.173, 2.887], [1.947, 2.81, 2.825], [1.996, 4.383, 0.82], [0.025, 11.25, 4.882], [0.015, 1.434, 6.747], [1.964, 2.808, 6.758], [1.88, 4.246, 4.925], [0.016, 5.666, 0.916], [0.111, 6.956, 2.879], [1.951, 8.453, 2.83], [1.985, 9.9, 0.936], [0.021, 5.674, 4.87], [7.988, 7.113, 6.745], [1.964, 8.456, 6.755], [1.861, 9.758, 4.807], [3.97, 11.254, 0.886], [4.004, 1.311, 2.766], [6.041, 2.802, 2.835], [5.995, 4.399, 0.861], [3.962, 11.205, 4.887], [3.99, 1.573, 6.837], [6.031, 2.833, 6.767], [6.122, 4.259, 4.903], [3.976, 5.701, 0.894], [3.874, 7.09, 2.776], [6.028, 8.436, 2.828], [5.994, 10.005, 0.84], [3.992, 5.637, 4.846], [4.003, 7.242, 6.808], [6.03, 8.467, 6.764], [6.13, 9.861, 4.913], [0.02, 11.244, 8.583], [7.98, 1.173, 10.568], [1.947, 2.81, 10.506], [1.996, 4.383, 8.501], [0.025, 11.25, 12.563], [0.015, 1.434, 14.428], [1.964, 2.808, 14.439], [1.88, 4.246, 12.606], [0.016, 5.666, 8.597], [0.111, 6.956, 10.56], [1.951, 8.453, 10.511], [1.985, 9.9, 8.617], [0.021, 5.674, 12.551], [7.988, 7.113, 14.426], [1.964, 8.456, 14.436], [1.861, 9.758, 12.488], [3.97, 11.254, 8.567], [4.004, 1.311, 10.447], [6.041, 2.802, 10.516], [5.995, 4.399, 8.542], [3.962, 11.205, 12.568], [3.99, 1.573, 14.518], [6.031, 2.833, 14.448], [6.122, 4.259, 12.584], [3.976, 5.701, 8.575], [3.874, 7.09, 10.457], [6.028, 8.436, 10.509], [5.994, 10.005, 8.521], [3.992, 5.637, 12.527], [4.003, 7.242, 14.489], [6.03, 8.467, 14.445], [6.13, 9.861, 12.594], [7.99, 0.0, 16.361], [7.99, 1.412, 18.358], [1.998, 2.825, 18.358], [1.998, 4.238, 16.361], [7.99, 0.0, 20.356], [7.99, 1.412, 22.353], [1.998, 2.825, 22.353], [1.998, 4.238, 20.356], [7.99, 0.0, 24.351], [7.99, 1.412, 26.349], [1.998, 2.825, 26.349], [1.998, 4.238, 24.351], [7.99, 0.0, 28.346], [7.99, 1.412, 30.344], [1.998, 2.825, 30.344], [1.998, 4.238, 28.346], [7.99, 5.65, 16.361], [7.99, 7.062, 18.358], [1.998, 8.475, 18.358], [1.998, 9.888, 16.361], [7.99, 5.65, 20.356], [7.99, 7.062, 22.353], [1.998, 8.475, 22.353], [1.998, 9.888, 20.356], [7.99, 5.65, 24.351], [7.99, 7.062, 26.349], [1.998, 8.475, 26.349], [1.998, 9.888, 24.351], [7.99, 5.65, 28.346], [7.99, 7.062, 30.344], [1.998, 8.475, 30.344], [1.998, 9.888, 28.346], [3.995, 0.0, 16.361], [3.995, 1.412, 18.358], [5.993, 2.825, 18.358], [5.993, 4.238, 16.361], [3.995, 0.0, 20.356], [3.995, 1.412, 22.353], [5.993, 2.825, 22.353], [5.993, 4.238, 20.356], [3.995, 0.0, 24.351], [3.995, 1.412, 26.349], [5.993, 2.825, 26.349], [5.993, 4.238, 24.351], [3.995, 0.0, 28.346], [3.995, 1.412, 30.344], [5.993, 2.825, 30.344], [5.993, 4.238, 28.346], [3.995, 5.65, 16.361], [3.995, 7.062, 18.358], [5.993, 8.475, 18.358], [5.993, 9.888, 16.361], [3.995, 5.65, 20.356], [3.995, 7.062, 22.353], [5.993, 8.475, 22.353], [5.993, 9.888, 20.356], [3.995, 5.65, 24.351], [3.995, 7.062, 26.349], [5.993, 8.475, 26.349], [5.993, 9.888, 24.351], [3.995, 5.65, 28.346], [3.995, 7.062, 30.344], [5.993, 8.475, 30.344], [5.993, 9.888, 28.346]]}, "superlattice_after_relaxing": {"cell_A": [[7.99, 0.0, 0.0], [0.0, 11.3, 0.0], [0.0, 0.0, 31.343]], "symbols": ["Zn", "S", "Hg", "S", "Zn", "S", "Zn", "S", "Zn", "S", "Zn", "S", "Zn", "S", "Zn", "S", "Zn", "S", "Cd", "S", "Hg", "S", "Zn", "S", "Zn", "S", "Cd", "S", "Cd", "S", "Zn", "S", "Zn", "S", "Hg", "S", "Zn", "S", "Zn", "S", "Zn", "S", "Zn", "S", "Zn", "S", "Zn", "S", "Zn", "S", "Cd", "S", "Hg", "S", "Zn", "S", "Zn", "S", "Cd", "S", "Cd", "S", "Zn", "S", "Ge", "Ge", "Ge", "Ge", "Ge", "Ge", "Ge", "Ge", "Ge", "Ge", "Ge", "Ge", "Ge", "Ge", "Ge", "Ge", "Ge", "Ge", "Ge", "Ge", "Ge", "Ge", "Ge", "Ge", "Ge", "Ge", "Ge", "Ge", "Ge", "Ge", "Ge", "Ge", "Ge", "Ge", "Ge", "Ge", "Ge", "Ge", "Ge", "Ge", "Ge", "Ge", "Ge", "Ge", "Ge", "Ge", "Ge", "Ge", "Ge", "Ge", "Ge", "Ge", "Ge", "Ge", "Ge", "Ge", "Ge", "Ge", "Ge", "Ge", "Ge", "Ge", "Ge", "Ge"], "positions_A": [[0.025, 11.182, 0.883], [7.972, 0.965, 2.951], [1.933, 2.596, 2.803], [1.986, 4.242, 0.828], [0.021, 11.041, 4.928], [0.015, 1.237, 6.772], [1.966, 2.609, 6.756], [1.879, 4.037, 4.915], [0.005, 5.612, 0.885], [0.114, 6.756, 2.936], [1.952, 8.238, 2.854], [1.98, 9.75, 0.975], [0.025, 5.472, 4.905], [7.989, 6.919, 6.765], [1.967, 8.256, 6.755], [1.866, 9.564, 4.813], [3.951, 11.177, 0.842], [4.004, 1.123, 2.798], [6.046, 2.595, 2.833], [5.986, 4.253, 0.88], [3.968, 11.012, 4.91], [3.996, 1.383, 6.855], [6.036, 2.641, 6.762], [6.124, 4.062, 4.896], [3.969, 5.615, 0.849], [3.875, 6.896, 2.812], [6.034, 8.228, 2.808], [5.984, 9.86, 0.833], [3.989, 5.433, 4.873], [4.003, 7.04, 6.827], [6.027, 8.268, 6.762], [6.128, 9.652, 4.902], [0.021, 11.046, 8.605], [7.984, 0.98, 10.581], [1.959, 2.614, 10.497], [1.994, 4.185, 8.494], [0.029, 11.015, 12.545], [0.023, 1.275, 14.378], [1.965, 2.721, 14.514], [1.887, 4.048, 12.592], [0.017, 5.472, 8.609], [0.117, 6.764, 10.563], [1.964, 8.248, 10.473], [1.99, 9.709, 8.604], [0.03, 5.462, 12.536], [8.0, 6.945, 14.415], [1.964, 8.38, 14.474], [1.867, 9.542, 12.433], [3.973, 11.07, 8.582], [4.007, 1.106, 10.474], [6.039, 2.598, 10.492], [5.998, 4.205, 8.532], [3.964, 10.973, 12.594], [4.014, 1.425, 14.494], [6.068, 2.744, 14.478], [6.127, 4.077, 12.539], [3.976, 5.493, 8.586], [3.879, 6.881, 10.468], [6.028, 8.232, 10.487], [5.994, 9.812, 8.513], [3.994, 5.438, 12.548], [4.007, 7.075, 14.514], [6.047, 8.374, 14.533], [6.134, 9.64, 12.579], [8.002, 0.084, 16.427], [8.0, 1.64, 18.336], [2.011, 3.049, 18.387], [2.006, 4.317, 16.31], [7.995, 0.2, 20.328], [7.99, 1.614, 22.333], [1.994, 3.028, 22.367], [2.001, 4.442, 20.381], [7.985, 0.202, 24.332], [7.981, 1.617, 26.325], [1.986, 3.029, 26.344], [1.99, 4.446, 24.354], [7.976, 0.239, 28.34], [7.988, 1.505, 30.435], [1.985, 2.921, 30.233], [1.983, 4.462, 28.328], [8.002, 5.725, 16.436], [7.999, 7.291, 18.335], [2.014, 8.698, 18.358], [2.007, 9.977, 16.276], [7.995, 5.854, 20.33], [7.989, 7.267, 22.332], [1.995, 8.679, 22.366], [2.002, 10.086, 20.368], [7.984, 5.857, 24.33], [7.979, 7.267, 26.327], [1.987, 8.68, 26.373], [1.991, 10.09, 24.366], [7.973, 5.87, 28.328], [7.972, 7.164, 30.397], [1.985, 8.56, 30.27], [1.985, 10.124, 28.367], [4.007, 0.094, 16.439], [4.002, 1.626, 18.358], [5.996, 3.046, 18.38], [6.011, 4.312, 16.301], [3.998, 0.198, 20.347], [3.993, 1.619, 22.339], [5.993, 3.027, 22.368], [5.997, 4.441, 20.378], [3.988, 0.202, 24.329], [3.984, 1.62, 26.315], [5.984, 3.026, 26.352], [5.987, 4.446, 24.36], [3.984, 0.239, 28.32], [3.972, 1.501, 30.406], [5.98, 2.915, 30.275], [5.98, 4.446, 28.349], [4.009, 5.729, 16.443], [4.006, 7.273, 18.353], [5.997, 8.701, 18.384], [6.007, 9.978, 16.313], [3.999, 5.851, 20.347], [3.994, 7.27, 22.337], [5.993, 8.678, 22.368], [5.997, 10.09, 20.381], [3.988, 5.856, 24.327], [3.986, 7.269, 26.318], [5.983, 8.682, 26.349], [5.987, 10.094, 24.356], [3.985, 5.868, 28.309], [3.988, 7.162, 30.368], [5.98, 8.571, 30.221], [5.98, 10.123, 28.33]]}, "run_times": ["r²SCAN+rVV10 relaxation of a strained layer in VASP, 2 runs (4 to 32 atoms): 65 to 2,116 s each on 16 vCPUs (Intel Xeon).", "r²SCAN and HSE06 levels of a strained layer in VASP, 2 runs (4 to 32 atoms): 246 to 1,717 s each on 16 vCPUs (Intel Xeon).", "r²SCAN levels of a strained layer, without and with spin–orbit coupling, in VASP, 2 runs (4 to 32 atoms): 62 to 743 s each on 16 vCPUs (AMD EPYC, Intel Xeon).", "r²SCAN relaxation of the superlattice in VASP (128 atoms): 3,097 s on 60 vCPUs (AMD EPYC)."]}